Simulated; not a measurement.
{"formula": "C2H3KN8O2", "space_group": "P-1", "property": "infrared spectrum", "method": {"name": "r²SCAN+rVV10, from the harmonic vibrations at Γ and the Born charges, with the response to a field in r²SCAN", "program": "dft", "known_error": "In our tests of r²SCAN on 200 measured infrared and Raman lines of 41 crystals, half of the frequencies were within 1.6% and nine in ten within 7%, soft ones worst, but no intensity was compared with a measurement."}, "notes": ["By symmetry, the optical modes are 48Ag, seen in Raman spectra alone; and 45Au, seen in infrared spectra alone.", "Only a few kinds of bond are examined in naming a mode's motion, so it may also stretch others.", "The lines are at their harmonic, transverse frequencies. Stability away from Γ wasn't calculated. Intensities are areas, averaged over directions and for a mole of the formula as it's written. A relative one has the largest as 100, and is null where symmetry forbids the line. Only the main shares of the kinetic energy are given.", "Harmonic stretches of bonds to H lie several per cent above the real ones.", "The remaining notes are on the crystal's structure and ground state.", "The gap in r²SCAN+rVV10 is typically 20 to 30% too narrow, by our tests."], "caution": "The crystal's structure or ground state is in some doubt; see the notes after the results.", "structure": {"cell": {"a": 4.584, "b": 6.789, "c": 11.375, "alpha": 83.32, "beta": 86.68, "gamma": 74.77}, "sites": [["K", "2i", 0.0827, 0.2133, 0.1132], ["C", "2i", 0.411, 0.7886, 0.5309], ["C", "2i", 0.4933, 0.2531, 0.6771], ["O", "2i", 0.2426, 0.3794, 0.8863], ["O", "2i", 0.3624, 0.8191, 0.0261], ["N", "2i", 0.2197, 0.3715, 0.6593], ["N", "2i", 0.2294, 0.8797, 0.616], ["N", "2i", 0.3312, 0.3339, 0.4262], ["N", "2i", 0.3304, 0.8239, 0.4141], ["N", "2i", 0.3581, 0.3183, 0.3092], ["N", "2i", 0.364, 0.8109, 0.2178], ["N", "2i", 0.3823, 0.808, 0.7156], ["N", "2i", 0.4981, 0.2544, 0.8805], ["H", "2i", 0.0889, 0.4284, 0.7281], ["H", "2i", 0.1218, 0.9282, 0.3951], ["H", "2i", 0.1439, 0.4061, 0.5751]], "relaxed_in": "r²SCAN+rVV10", "starting_structure": "a measured one from the Crystallography Open Database"}, "values": {"infrared_active_lines": 45, "strongest_line_cm-1": 2910, "its_intensity_km_per_mol": 3326, "total_intensity_km_per_mol": 10856, "highest_polar_longitudinal_frequency_cm-1": 3601, "lines": [{"frequency_cm-1": 63, "symmetry": "Au", "relative_intensity": 0, "raman_active": false, "kinetic_energy": "N 41%, O 34%, K 16%", "motion": "turns C₂H₃O₂N₈ groups"}, {"frequency_cm-1": 66, "symmetry": "Ag", "relative_intensity": null, "raman_active": true, "kinetic_energy": "N 57%, K 19%, O 16%", "motion": "turns C₂H₃O₂N₈ groups"}, {"frequency_cm-1": 77, "symmetry": "Ag", "relative_intensity": null, "raman_active": true, "kinetic_energy": "O 39%, K 37%, N 22%"}, {"frequency_cm-1": 79, "symmetry": "Ag", "relative_intensity": null, "raman_active": true, "kinetic_energy": "N 50%, O 22%, K 17%"}, {"frequency_cm-1": 83, "symmetry": "Au", "relative_intensity": 0, "raman_active": false, "kinetic_energy": "N 50%, O 27%, K 16%", "motion": "turns C₂H₃O₂N₈ groups"}, {"frequency_cm-1": 96, "symmetry": "Ag", "relative_intensity": null, "raman_active": true, "kinetic_energy": "N 42%, K 30%, O 24%"}, {"frequency_cm-1": 115, "symmetry": "Au", "relative_intensity": 0, "raman_active": false, "kinetic_energy": "O 44%, K 37%, N 16%"}, {"frequency_cm-1": 124, "symmetry": "Ag", "relative_intensity": null, "raman_active": true, "kinetic_energy": "O 40%, K 37%, N 20%"}, {"frequency_cm-1": 133, "symmetry": "Au", "relative_intensity": 0, "raman_active": false, "kinetic_energy": "N 56%, O 20%, K 17%", "motion": "turns C₂H₃O₂N₈ groups"}, {"frequency_cm-1": 133, "symmetry": "Ag", "relative_intensity": null, "raman_active": true, "kinetic_energy": "N 52%, K 39%"}, {"frequency_cm-1": 136, "symmetry": "Au", "relative_intensity": 0, "raman_active": false, "kinetic_energy": "O 36%, K 32%, N 30%"}, {"frequency_cm-1": 144, "symmetry": "Ag", "relative_intensity": null, "raman_active": true, "kinetic_energy": "N 69%"}, {"frequency_cm-1": 148, "symmetry": "Au", "relative_intensity": 0, "raman_active": false, "kinetic_energy": "K 41%, N 37%, O 17%"}, {"frequency_cm-1": 151, "symmetry": "Ag", "relative_intensity": null, "raman_active": true, "kinetic_energy": "K 40%, O 29%, N 28%"}, {"frequency_cm-1": 153, "symmetry": "Ag", "relative_intensity": null, "raman_active": true, "kinetic_energy": "N 78%", "motion": "bends C₂H₃O₂N₈ groups"}, {"frequency_cm-1": 160, "symmetry": "Au", "relative_intensity": 1, "raman_active": false, "kinetic_energy": "N 56%, K 32%"}, {"frequency_cm-1": 164, "symmetry": "Ag", "relative_intensity": null, "raman_active": true, "kinetic_energy": "O 40%, K 28%, N 28%"}, {"frequency_cm-1": 167, "symmetry": "Au", "relative_intensity": 1, "raman_active": false, "kinetic_energy": "K 44%, N 30%, O 22%"}, {"frequency_cm-1": 172, "symmetry": "Ag", "relative_intensity": null, "raman_active": true, "kinetic_energy": "N 61%, K 28%"}, {"frequency_cm-1": 183, "symmetry": "Ag", "relative_intensity": null, "raman_active": true, "kinetic_energy": "N 59%, O 28%", "motion": "bends C₂H₃O₂N₈ groups"}, {"frequency_cm-1": 194, "symmetry": "Au", "relative_intensity": 0, "raman_active": false, "kinetic_energy": "N 88%", "motion": "bends C₂H₃O₂N₈ groups"}, {"frequency_cm-1": 196, "symmetry": "Au", "relative_intensity": 3, "raman_active": false, "kinetic_energy": "N 63%, O 23%", "motion": "bends C₂H₃O₂N₈ groups"}, {"frequency_cm-1": 197, "symmetry": "Ag", "relative_intensity": null, "raman_active": true, "kinetic_energy": "N 68%, C 15%"}, {"frequency_cm-1": 226, "symmetry": "Au", "relative_intensity": 0, "raman_active": false, "kinetic_energy": "N 81%", "motion": "bends C₂H₃O₂N₈ groups"}, {"frequency_cm-1": 248, "symmetry": "Ag", "relative_intensity": null, "raman_active": true, "kinetic_energy": "N 76%", "motion": "bends C₂H₃O₂N₈ groups"}, {"frequency_cm-1": 308, "symmetry": "Ag", "relative_intensity": null, "raman_active": true, "kinetic_energy": "N 62%, O 21%", "motion": "bends C₂H₃O₂N₈ groups"}, {"frequency_cm-1": 318, "symmetry": "Au", "relative_intensity": 0, "raman_active": false, "kinetic_energy": "N 64%, O 22%", "motion": "bends C₂H₃O₂N₈ groups"}, {"frequency_cm-1": 341, "symmetry": "Au", "relative_intensity": 0, "raman_active": false, "kinetic_energy": "N 48%, O 42%", "motion": "bends C₂H₃O₂N₈ groups"}, {"frequency_cm-1": 342, "symmetry": "Ag", "relative_intensity": null, "raman_active": true, "kinetic_energy": "N 52%, O 37%", "motion": "bends C₂H₃O₂N₈ groups"}, {"frequency_cm-1": 385, "symmetry": "Ag", "relative_intensity": null, "raman_active": true, "kinetic_energy": "N 78%, C 18%", "motion": "bends C₂H₃O₂N₈ groups"}, {"frequency_cm-1": 403, "symmetry": "Au", "relative_intensity": 0, "raman_active": false, "kinetic_energy": "N 79%, C 18%", "motion": "bends C₂H₃O₂N₈ groups"}, {"frequency_cm-1": 418, "symmetry": "Ag", "relative_intensity": null, "raman_active": true, "kinetic_energy": "N 64%, H 23%", "motion": "bends C₂H₃O₂N₈ groups"}, {"frequency_cm-1": 419, "symmetry": "Au", "relative_intensity": 1, "raman_active": false, "kinetic_energy": "N 64%, H 24%", "motion": "bends C₂H₃O₂N₈ groups"}, {"frequency_cm-1": 480, "symmetry": "Ag", "relative_intensity": null, "raman_active": true, "kinetic_energy": "N 41%, O 38%", "motion": "bends C₂H₃O₂N₈ groups"}, {"frequency_cm-1": 492, "symmetry": "Au", "relative_intensity": 3, "raman_active": false, "kinetic_energy": "N 44%, O 34%, C 16%", "motion": "bends C₂H₃O₂N₈ groups"}, {"frequency_cm-1": 619, "symmetry": "Ag", "relative_intensity": null, "raman_active": true, "kinetic_energy": "H 82%", "motion": "bends C₂H₃O₂N₈ groups"}, {"frequency_cm-1": 633, "symmetry": "Au", "relative_intensity": 11, "raman_active": false, "kinetic_energy": "H 80%", "motion": "bends C₂H₃O₂N₈ groups"}, {"frequency_cm-1": 682, "symmetry": "Au", "relative_intensity": 2, "raman_active": false, "kinetic_energy": "O 38%, N 32%, C 20%", "motion": "bends C₂H₃O₂N₈ groups"}, {"frequency_cm-1": 686, "symmetry": "Ag", "relative_intensity": null, "raman_active": true, "kinetic_energy": "O 39%, N 33%, C 19%", "motion": "bends C₂H₃O₂N₈ groups"}, {"frequency_cm-1": 717, "symmetry": "Ag", "relative_intensity": null, "raman_active": true, "kinetic_energy": "C 55%, H 26%, N 18%", "motion": "bends C₂H₃O₂N₈ groups"}, {"frequency_cm-1": 719, "symmetry": "Au", "relative_intensity": 0, "raman_active": false, "kinetic_energy": "C 68%, N 21%", "motion": "bends C₂H₃O₂N₈ groups"}, {"frequency_cm-1": 723, "symmetry": "Ag", "relative_intensity": null, "raman_active": true, "kinetic_energy": "H 60%, C 24%, N 16%", "motion": "bends C₂H₃O₂N₈ groups"}, {"frequency_cm-1": 733, "symmetry": "Au", "relative_intensity": 1, "raman_active": false, "kinetic_energy": "H 50%, N 34%", "motion": "bends C₂H₃O₂N₈ groups"}, {"frequency_cm-1": 739, "symmetry": "Ag", "relative_intensity": null, "raman_active": true, "kinetic_energy": "N 96%", "motion": "bends C₂H₃O₂N₈ groups"}, {"frequency_cm-1": 741, "symmetry": "Au", "relative_intensity": 0, "raman_active": false, "kinetic_energy": "N 80%", "motion": "bends C₂H₃O₂N₈ groups"}, {"frequency_cm-1": 763, "symmetry": "Au", "relative_intensity": 1, "raman_active": false, "kinetic_energy": "C 43%, N 36%, H 20%", "motion": "bends C₂H₃O₂N₈ groups"}, {"frequency_cm-1": 767, "symmetry": "Ag", "relative_intensity": null, "raman_active": true, "kinetic_energy": "C 52%, N 36%", "motion": "bends C₂H₃O₂N₈ groups"}, {"frequency_cm-1": 772, "symmetry": "Ag", "relative_intensity": null, "raman_active": true, "kinetic_energy": "N 49%, O 30%, H 15%", "motion": "bends C₂H₃O₂N₈ groups"}, {"frequency_cm-1": 777, "symmetry": "Au", "relative_intensity": 0, "raman_active": false, "kinetic_energy": "N 51%, O 31%", "motion": "bends C₂H₃O₂N₈ groups"}, {"frequency_cm-1": 781, "symmetry": "Ag", "relative_intensity": null, "raman_active": true, "kinetic_energy": "N 80%", "motion": "bends C₂H₃O₂N₈ groups"}, {"frequency_cm-1": 782, "symmetry": "Au", "relative_intensity": 0, "raman_active": false, "kinetic_energy": "N 68%, O 19%", "motion": "bends C₂H₃O₂N₈ groups"}, {"frequency_cm-1": 842, "symmetry": "Ag", "relative_intensity": null, "raman_active": true, "kinetic_energy": "N 64%, O 22%", "motion": "bends C₂H₃O₂N₈ groups"}, {"frequency_cm-1": 859, "symmetry": "Au", "relative_intensity": 2, "raman_active": false, "kinetic_energy": "N 72%, O 16%", "motion": "bends C₂H₃O₂N₈ groups"}, {"frequency_cm-1": 926, "symmetry": "Ag", "relative_intensity": null, "raman_active": true, "kinetic_energy": "H 92%", "motion": "bends C₂H₃O₂N₈ groups"}, {"frequency_cm-1": 942, "symmetry": "Au", "relative_intensity": 3, "raman_active": false, "kinetic_energy": "H 94%", "motion": "bends C₂H₃O₂N₈ groups"}, {"frequency_cm-1": 979, "symmetry": "Au", "relative_intensity": 0, "raman_active": false, "kinetic_energy": "N 67%, O 26%"}, {"frequency_cm-1": 980, "symmetry": "Ag", "relative_intensity": null, "raman_active": true, "kinetic_energy": "N 66%, O 26%"}, {"frequency_cm-1": 1037, "symmetry": "Ag", "relative_intensity": null, "raman_active": true, "kinetic_energy": "N 77%, H 15%", "motion": "bends C₂H₃O₂N₈ groups"}, {"frequency_cm-1": 1048, "symmetry": "Au", "relative_intensity": 0, "raman_active": false, "kinetic_energy": "N 71%, H 23%"}, {"frequency_cm-1": 1051, "symmetry": "Au", "relative_intensity": 0, "raman_active": false, "kinetic_energy": "N 82%", "motion": "bends C₂H₃O₂N₈ groups"}, {"frequency_cm-1": 1081, "symmetry": "Ag", "relative_intensity": null, "raman_active": true, "kinetic_energy": "N 66%, H 28%", "motion": "bends C₂H₃O₂N₈ groups"}, {"frequency_cm-1": 1098, "symmetry": "Au", "relative_intensity": 0, "raman_active": false, "kinetic_energy": "N 80%"}, {"frequency_cm-1": 1099, "symmetry": "Ag", "relative_intensity": null, "raman_active": true, "kinetic_energy": "N 93%"}, {"frequency_cm-1": 1125, "symmetry": "Au", "relative_intensity": 0, "raman_active": false, "kinetic_energy": "N 86%", "motion": "stretches N–N antisymmetrically"}, {"frequency_cm-1": 1130, "symmetry": "Ag", "relative_intensity": null, "raman_active": true, "kinetic_energy": "N 84%", "motion": "stretches N–N antisymmetrically"}, {"frequency_cm-1": 1147, "symmetry": "Ag", "relative_intensity": null, "raman_active": true, "kinetic_energy": "N 95%", "motion": "stretches N–N"}, {"frequency_cm-1": 1149, "symmetry": "Au", "relative_intensity": 1, "raman_active": false, "kinetic_energy": "N 93%"}, {"frequency_cm-1": 1162, "symmetry": "Ag", "relative_intensity": null, "raman_active": true, "kinetic_energy": "N 77%, O 16%"}, {"frequency_cm-1": 1167, "symmetry": "Au", "relative_intensity": 4, "raman_active": false, "kinetic_energy": "N 79%, O 16%"}, {"frequency_cm-1": 1237, "symmetry": "Ag", "relative_intensity": null, "raman_active": true, "kinetic_energy": "N 98%", "motion": "stretches N–N"}, {"frequency_cm-1": 1239, "symmetry": "Au", "relative_intensity": 1, "raman_active": false, "kinetic_energy": "N 99%", "motion": "stretches N–N"}, {"frequency_cm-1": 1324, "symmetry": "Au", "relative_intensity": 78, "raman_active": false, "kinetic_energy": "N 86%"}, {"frequency_cm-1": 1348, "symmetry": "Ag", "relative_intensity": null, "raman_active": true, "kinetic_energy": "N 68%, O 16%", "motion": "stretches N–O"}, {"frequency_cm-1": 1361, "symmetry": "Au", "relative_intensity": 21, "raman_active": false, "kinetic_energy": "N 40%, C 30%, H 22%"}, {"frequency_cm-1": 1372, "symmetry": "Ag", "relative_intensity": null, "raman_active": true, "kinetic_energy": "C 43%, N 35%, H 21%", "motion": "stretches C–N antisymmetrically"}, {"frequency_cm-1": 1377, "symmetry": "Au", "relative_intensity": 22, "raman_active": false, "kinetic_energy": "N 53%, C 19%, O 16%"}, {"frequency_cm-1": 1411, "symmetry": "Ag", "relative_intensity": null, "raman_active": true, "kinetic_energy": "N 74%, O 20%", "motion": "stretches N–O"}, {"frequency_cm-1": 1472, "symmetry": "Ag", "relative_intensity": null, "raman_active": true, "kinetic_energy": "C 60%, N 22%, H 17%", "motion": "stretches C–N antisymmetrically"}, {"frequency_cm-1": 1474, "symmetry": "Au", "relative_intensity": 4, "raman_active": false, "kinetic_energy": "C 53%, N 27%, H 15%", "motion": "stretches C–N antisymmetrically"}, {"frequency_cm-1": 1503, "symmetry": "Ag", "relative_intensity": null, "raman_active": true, "kinetic_energy": "H 71%, N 16%", "motion": "bends C₂H₃O₂N₈ groups"}, {"frequency_cm-1": 1510, "symmetry": "Au", "relative_intensity": 2, "raman_active": false, "kinetic_energy": "H 52%, C 32%", "motion": "bends C₂H₃O₂N₈ groups"}, {"frequency_cm-1": 1521, "symmetry": "Ag", "relative_intensity": null, "raman_active": true, "kinetic_energy": "C 71%, N 25%", "motion": "stretches C–N antisymmetrically"}, {"frequency_cm-1": 1536, "symmetry": "Au", "relative_intensity": 1, "raman_active": false, "kinetic_energy": "C 59%, H 24%, N 17%", "motion": "stretches C–N"}, {"frequency_cm-1": 1638, "symmetry": "Ag", "relative_intensity": null, "raman_active": true, "kinetic_energy": "C 55%, N 36%", "motion": "stretches C–N antisymmetrically"}, {"frequency_cm-1": 1653, "symmetry": "Au", "relative_intensity": 8, "raman_active": false, "kinetic_energy": "H 47%, C 27%, N 25%"}, {"frequency_cm-1": 1661, "symmetry": "Au", "relative_intensity": 26, "raman_active": false, "kinetic_energy": "C 46%, N 39%, H 15%", "motion": "stretches C–N antisymmetrically"}, {"frequency_cm-1": 1670, "symmetry": "Ag", "relative_intensity": null, "raman_active": true, "kinetic_energy": "H 54%, N 25%, C 21%", "motion": "bends C₂H₃O₂N₈ groups"}, {"frequency_cm-1": 2884, "symmetry": "Ag", "relative_intensity": null, "raman_active": true, "kinetic_energy": "H 91%", "motion": "stretches N–H"}, {"frequency_cm-1": 2910, "symmetry": "Au", "relative_intensity": 100, "raman_active": false, "kinetic_energy": "H 91%", "motion": "stretches N–H"}, {"frequency_cm-1": 3385, "symmetry": "Au", "relative_intensity": 11, "raman_active": false, "kinetic_energy": "H 95%", "motion": "stretches N–H"}, {"frequency_cm-1": 3406, "symmetry": "Ag", "relative_intensity": null, "raman_active": true, "kinetic_energy": "H 95%", "motion": "stretches N–H"}, {"frequency_cm-1": 3596, "symmetry": "Au", "relative_intensity": 12, "raman_active": false, "kinetic_energy": "H 92%", "motion": "stretches N–H"}, {"frequency_cm-1": 3599, "symmetry": "Ag", "relative_intensity": null, "raman_active": true, "kinetic_energy": "H 91%", "motion": "stretches N–H antisymmetrically"}]}, "ground_state": {"method": "r²SCAN+rVV10", "program": "dft", "energy_above_hull_meV_per_atom": 365, "magnetic_order": "none"}, "notes_on_the_results": {"notes": ["The Born charges, as means over directions and each element's atoms, are 1.35 for K, 1.26 for C, −1.26 for O, −0.39 for N and 0.60 for H. A line's dipole needn't follow from the mean Born charges, since their principal values run from 1.10 to 1.67 for K, from 0.30 to 2.94 for C, from −3.07 to −0.32 for O, from −3.03 to 4.48 for N and from 0.10 to 1.84 for H.", "The remaining notes are on the crystal's structure and ground state.", "Its volume ends 5% smaller than in the measured structure from which it began."]}, "run_times": {"this_property": ["r²SCAN+rVV10 finite-difference Γ-point phonons with their ground state (32 atoms, 48 k-points): 6.3 min on 16 vCPUs (AMD EPYC).", "r²SCAN DFPT permittivity and Born charges with their ground state (32 atoms, 48 k-points, further k-points of its own for the field's response): 17 s on 16 vCPUs (AMD EPYC).", "Together these used 1.7 vCPU-hours."]}}